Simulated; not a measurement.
{"series": "The ions of BH₃₋ₙ(OH)ₙ, in the gas", "what_changes": "the number of H ligands that OH replaces, n", "about": "These values are gathered from the members' own records, and the series may have further members that aren't given here. A pair of members is compared in the methods that have both. The methods disagree on it if two put it in opposite orders, each by more than any stated margin, and it's otherwise too close to tell if one is within that margin. Signs are counted likewise. A percentage is null where the mean size is within the margin. Agreement between methods doesn't show that they're right.", "quantities": [{"quantity": "the vertical ionisation energy, in eV", "methods_and_checks": ["Single points in PySCF, in a triple-zeta basis with diffuse functions (quadruple zeta for CCSD(T)), on ωB97X-D3(BJ) structures, with a shared spin–orbit shift and, unless the value is vertical, zero-point energy. A member may never have been made. The check that follows covers only the members that are marked as within it. On 58 measured vertical ionisation energies of main-group molecules (all closed-shell, and mostly halides, hydrides and organics), ωB97M-V is off by a mean of 0.14 eV (1.3%), which passes the limit of 3% that was set beforehand, as do its trends."], "members": [{"member": "BH3", "note": "It's within the check.", "ωB97M-V": 13.18, "PBE0-D3(BJ)": 13.02, "r²SCAN-D4": 12.94, "B2GP-PLYP-D3(BJ)": 13.15, "CCSD(T)": 13.29}, {"member": "BH2(OH)", "ωB97M-V": 11.94, "PBE0-D3(BJ)": 11.78, "r²SCAN-D4": 11.6, "B2GP-PLYP-D3(BJ)": 11.96, "CCSD(T)": 12.14}, {"member": "BH(OH)2", "ωB97M-V": 12.28, "PBE0-D3(BJ)": 12.08, "r²SCAN-D4": 11.89, "B2GP-PLYP-D3(BJ)": 12.38, "CCSD(T)": 12.46}, {"member": "B(OH)3", "ωB97M-V": 12.21, "PBE0-D3(BJ)": 11.95, "r²SCAN-D4": 11.67, "B2GP-PLYP-D3(BJ)": 12.41, "CCSD(T)": 12.48}], "agreement": {"margin": 0.05, "all methods": {"on_each_member's_sign": {"agree": 4, "disagree": 0}, "on_each_pair's_order": {"agree": 5, "disagree": 0, "too_close_to_tell": 1}}, "PBE0-D3(BJ) against ωB97M-V": {"on_each_member's_sign": {"agree": 4, "disagree": 0}, "on_each_pair's_order": {"agree": 6, "disagree": 0}, "mean_difference": -0.195, "mean_absolute_difference_as_percent_of_the_mean_size": 1.6, "mean_absolute_difference_in_changes_between_members_as_percent_of_their_mean_size": 9.0}, "r²SCAN-D4 against ωB97M-V": {"on_each_member's_sign": {"agree": 4, "disagree": 0}, "on_each_pair's_order": {"agree": 6, "disagree": 0}, "mean_difference": -0.377, "mean_absolute_difference_as_percent_of_the_mean_size": 3.0, "mean_absolute_difference_in_changes_between_members_as_percent_of_their_mean_size": 25.1}, "B2GP-PLYP-D3(BJ) against ωB97M-V": {"on_each_member's_sign": {"agree": 4, "disagree": 0}, "on_each_pair's_order": {"agree": 5, "disagree": 0, "too_close_to_tell": 1}, "mean_difference": 0.0725, "mean_absolute_difference_as_percent_of_the_mean_size": 0.7, "mean_absolute_difference_in_changes_between_members_as_percent_of_their_mean_size": 20.3}, "CCSD(T) against ωB97M-V": {"on_each_member's_sign": {"agree": 4, "disagree": 0}, "on_each_pair's_order": {"agree": 5, "disagree": 0, "too_close_to_tell": 1}, "mean_difference": 0.19, "mean_absolute_difference_as_percent_of_the_mean_size": 1.5, "mean_absolute_difference_in_changes_between_members_as_percent_of_their_mean_size": 13.2}}}, {"quantity": "the adiabatic ionisation energy, in eV", "methods_and_checks": ["Single points in PySCF, in a triple-zeta basis with diffuse functions (quadruple zeta for CCSD(T)), on ωB97X-D3(BJ) structures, with a shared spin–orbit shift and, unless the value is vertical, zero-point energy. A member may never have been made. Each ion has the lowest form that any start reached. Other isomers weren't searched for, and may lie lower. The check that follows covers only the members that are marked as within it. On 34 measured adiabatic ionisation energies of main-group molecules (mostly small hydrides, halides and alkyls, and none of Ga, In, Sn or Zn), ωB97M-V is off by a mean of 0.16 eV (1.6%), which passes the limit of 3% that was set beforehand, as do its trends."], "members": [{"member": "BH3", "note": "It's within the check.", "ωB97M-V": 11.87, "PBE0-D3(BJ)": 11.75, "r²SCAN-D4": 11.71, "B2GP-PLYP-D3(BJ)": 11.86, "CCSD(T)": 11.98}, {"member": "BH2(OH)", "ωB97M-V": 10.95, "PBE0-D3(BJ)": 10.79, "r²SCAN-D4": 10.67, "B2GP-PLYP-D3(BJ)": 10.95, "CCSD(T)": 11.13}, {"member": "BH(OH)2", "ωB97M-V": 11.15, "PBE0-D3(BJ)": 10.94, "r²SCAN-D4": 10.73, "B2GP-PLYP-D3(BJ)": 11.14, "CCSD(T)": 11.34}, {"member": "B(OH)3", "ωB97M-V": 11.57, "PBE0-D3(BJ)": 11.37, "r²SCAN-D4": 11.17, "B2GP-PLYP-D3(BJ)": 11.66, "CCSD(T)": 11.84}], "agreement": {"margin": 0.05, "all methods": {"on_each_member's_sign": {"agree": 4, "disagree": 0}, "on_each_pair's_order": {"agree": 6, "disagree": 0}}, "PBE0-D3(BJ) against ωB97M-V": {"on_each_member's_sign": {"agree": 4, "disagree": 0}, "on_each_pair's_order": {"agree": 6, "disagree": 0}, "mean_difference": -0.173, "mean_absolute_difference_as_percent_of_the_mean_size": 1.5, "mean_absolute_difference_in_changes_between_members_as_percent_of_their_mean_size": 9.7}, "r²SCAN-D4 against ωB97M-V": {"on_each_member's_sign": {"agree": 4, "disagree": 0}, "on_each_pair's_order": {"agree": 6, "disagree": 0}, "mean_difference": -0.315, "mean_absolute_difference_as_percent_of_the_mean_size": 2.8, "mean_absolute_difference_in_changes_between_members_as_percent_of_their_mean_size": 28.3}, "B2GP-PLYP-D3(BJ) against ωB97M-V": {"on_each_member's_sign": {"agree": 4, "disagree": 0}, "on_each_pair's_order": {"agree": 6, "disagree": 0}, "mean_difference": 0.0175, "mean_absolute_difference_as_percent_of_the_mean_size": 0.2, "mean_absolute_difference_in_changes_between_members_as_percent_of_their_mean_size": 9.7}, "CCSD(T) against ωB97M-V": {"on_each_member's_sign": {"agree": 4, "disagree": 0}, "on_each_pair's_order": {"agree": 6, "disagree": 0}, "mean_difference": 0.188, "mean_absolute_difference_as_percent_of_the_mean_size": 1.6, "mean_absolute_difference_in_changes_between_members_as_percent_of_their_mean_size": 15.4}}}, {"quantity": "the peak of the total cross section for ionisation by electrons, in Å²", "methods_and_checks": ["The binary-encounter-Bethe (BEB) model, on PySCF's Hartree–Fock orbitals with its threshold moved to DFT's ionisation energy, or on G₀W₀'s levels from ωB97X-D3(BJ). Both have core potentials beyond Ne. On 13 measured peak cross sections of main-group molecules (etchants, CO2 and halides of Si, Ga, Ge and Sn), BEB on Hartree–Fock's levels is off by a mean of 1.54 Å² (20.6%), and it misses the limits that were set beforehand (20% in values, 50% in their differences, and 85% of those with the right sign). On those 13, BEB on G₀W₀'s levels is off by 22.7%, and misses the limits too. On 7 more (alcohols, oxides of nitrogen and C2H2), which are too few to judge, the two are off by 12.5% and 20.6%, or 16.1% and 19.5% with a rough value for SiMe4."], "members": [{"member": "BH3", "BEB on Hartree–Fock's levels": 3.24, "BEB on G₀W₀'s levels": 3.23}, {"member": "BH2(OH)", "BEB on Hartree–Fock's levels": 4.2, "BEB on G₀W₀'s levels": 4.47}, {"member": "BH(OH)2", "BEB on Hartree–Fock's levels": 5.35, "BEB on G₀W₀'s levels": 5.89}, {"member": "B(OH)3", "BEB on Hartree–Fock's levels": 6.72, "BEB on G₀W₀'s levels": 7.38}], "agreement": {"BEB on G₀W₀'s levels against BEB on Hartree–Fock's levels": {"on_each_member's_sign": {"agree": 4, "disagree": 0}, "on_each_pair's_order": {"agree": 6, "disagree": 0}, "mean_difference": 0.365, "mean_absolute_difference_as_percent_of_the_mean_size": 7.6, "mean_absolute_difference_in_changes_between_members_as_percent_of_their_mean_size": 19.7}}}, {"quantity": "the mean static electronic polarisability, in Å³", "methods_and_checks": ["ωB97M-V without its VV10 term, in PySCF, with all electrons in x2c-TZVPPall and diffuse functions. The polarisability is the electronic part alone, from the dipole in small static fields. The check that follows covers only the members that are marked as within it. On 16 measured polarisabilities (of hydrides, halides, three metallocenes and OsO4), ωB97M-V is off by a mean of 0.31 Å³ (3.6%), which passes the limit of 6% that was set beforehand, as do its trends."], "members": [{"member": "BH3", "ωB97M-V": 2.6}, {"member": "BH2(OH)", "ωB97M-V": 3.18}, {"member": "BH(OH)2", "ωB97M-V": 3.72}, {"member": "B(OH)3", "ωB97M-V": 4.18}]}]}